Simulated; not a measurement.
{"formula": "MgWO4", "space_group": "Pbcn", "property": "effective masses", "method": {"name": "r²SCAN without spin–orbit coupling or phonons, as the bare bands' conductivity masses, averaged over each edge's carriers at 300 K", "program": "The DFT code and BoltzTraP2 26.3.1"}, "notes": ["A carrier's mass is the harmonic mean over directions.", "The distance to the next band is the least at one k-point, among the states within 0.1 eV of the edge.", "Spin–orbit coupling on its heavy atoms can change the masses markedly.", "Coordinates of k are in the reciprocal axes of the conventional cell.", "The remaining notes are on the crystal's structure and ground state.", "In a wide-gap oxide of Ti, V, Nb, Ta, Mo or W, the gap in r²SCAN is typically 0 to 15% below the measured edge of absorption, by our tests."], "caution": "Some of these results are doubtful; see the notes after them.", "structure": {"cell": {"a": 4.691, "b": 5.733, "c": 9.952}, "sites": [["Mg", "4a", 0, 0, 0], ["W", "4c", 0, 0.3546, 0.25], ["O", "8d", 0.1941, 0.2765, 0.0953], ["O", "8d", 0.2425, 0.0484, 0.3258]], "relaxed_in": "r²SCAN", "starting_structure": "a calculated one from the Alexandria database"}, "values": {"electron_mass_mₑ": 5.3, "electron_masses_by_direction_mₑ": {"along b": 3.0, "along a": 5.4, "along c": 26}, "electron_density_of_states_mass_mₑ": 10, "effective_density_of_conduction_states_at_300_K_per_cm3": 8e+20, "conduction_bottom_at": "near k = (0, 0.2, 0)", "distance_to_the_next_conduction_band_eV": 0.0, "hole_mass_mₑ": 2.7, "hole_masses_by_direction_mₑ": {"along b": 1.9, "along c": 2.2, "along a": 8.8}, "hole_density_of_states_mass_mₑ": 4.5, "effective_density_of_valence_states_at_300_K_per_cm3": 2.4e+20, "valence_top_at": "near k = (0.14, 0, 0)", "distance_to_the_next_valence_band_eV": 0.06}, "ground_state": {"method": "r²SCAN", "program": "dft", "energy_above_hull_meV_per_atom": 49, "magnetic_order": "none"}, "notes_on_the_results": {"notes": ["The remaining notes are on the crystal's structure and ground state.", "The crystal lies 49 meV per atom above another structure of this formula, a measured one (COD 9013903) in space group P2/c."], "on_the_method": {"known_error": "We have no test on bands as narrow as its electrons', whose masses depend strongly on the functional, and whose real carriers often hop as small polarons, while in our tests the holes' masses of nine semiconductors were 13% off HSE06's."}}, "run_times": {"this_property": ["r²SCAN single point with band energies, 5 runs (24 atoms, 36 k-points): from 9 s (bands at 42 k-points) to 36 s (bands at 320 k-points) on 16 vCPUs (AMD EPYC), summing to 1.7 min.", "r²SCAN single point with band energies (24 atoms, 36 k-points, bands at 2 k-points): 10 s on 4 vCPUs (AMD EPYC).", "BoltzTraP2, band interpolation and Boltzmann transport (24 atoms, 10 bands, 500 irreducible k-points): 6 s on 4 vCPUs (Intel Xeon).", "Together these used 28 vCPU-minutes."]}}